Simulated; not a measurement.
{"formula": "CdCN2", "space_group": "R-3m", "property": "point defect", "of": {"defect": "Mg on Cd's site"}, "method": {"name": "r²SCAN supercell at one k-point, searched from several starting structures in PBEsol, corrected for its size, and set against HSE06's band edges", "program": "VASP 6.6.1, with our DFT code for the band edges and the permittivity, and pydefect 0.10.1 for the correction", "known_error": "This sort of defect wasn't checked systematically, but donors' levels deeper than 0.1 eV were 0.4 eV from measured ones on average, and anion vacancies' 0.6 eV; formation energies were 0.5 eV off for Schottky and Frenkel pairs, nearly all in halides, and a like calculation of neutral oxygen vacancies was 0.8 eV off."}, "notes": ["Charges from +2 to −2 were calculated, in a supercell of 64 atoms whose images lie 9.5 Å apart. There, at one mean-value k-point, away from Γ, VASP relaxed twelve defect structures with PBEsol, and then, with r²SCAN, the best at each charge that the defect held. A relaxation stops, often at its first step in the second functional, once it is predicted to gain under 4 meV more in the first or 8 meV in the second, and that gain is counted. One that runs out of steps may have up to 50 meV left. The size correction (after Kumagai and Oba) uses a static permittivity of 8.1 to 16.9 by axis.", "The remaining notes are on the crystal's structure and ground state.", "The gap in r²SCAN is typically 20 to 30% too narrow, by our tests."], "caution": "Some of these results are doubtful; see the notes after them.", "structure": {"cell": {"a": 3.547, "c": 14.549}, "sites": [["Cd", "3a", 0, 0, 0], ["C", "3b", 0, 0, 0.5], ["N", "6c", 0, 0, 0.4156]], "relaxed_in": "r²SCAN", "starting_structure": "a measured one from the Crystallography Open Database"}, "values": {"host_band_gap_eV": 3.63, "stable_charges": [0], "further_charges_may_be_stable": true, "transition_levels": [], "formation_energy_with_fermi_level_at_valence_band_top_eV": {"0": 0.0}, "formation_energy_with_fermi_level_in_mid_gap_eV": 0.0, "growth_for_these_energies": {"chemical_potentials_from_elements_at_0_K_eV": {"Mg": -2.93, "Cd": 0.0}, "in_equilibrium_with": ["elemental C", "elemental Cd", "solid MgCN₂ from the Materials Project"]}}, "ground_state": {"method": "r²SCAN", "program": "our DFT code", "energy_above_hull_meV_per_atom": 0, "magnetic_order": "none"}, "notes_on_the_results": {"notes": ["Aligned by the mean electrostatic potential, HSE06's valence-band top lies 0.48 eV below r²SCAN's, and its conduction-band bottom 0.36 eV above r²SCAN's, whose gap is 2.79 eV with the supercell's settings. Unless it is said below, a deep level stays put while those edges move, so its depth changes by that edge's shift.", "At a charge of 0, it has 6 N at 2.24 Å, where Cd had 6 N at 2.37 Å. At a charge of −2, it has 6 N at 2.16 to 2.19 Å, where Cd had 6 N at 2.37 Å.", "By these energies the crystal can't form from N₂ at 1000 K and 1 bar (−1.03 eV for N), so the growth that needs the least of that gas is taken, whether or not it is the best.", "These further numbers aren't settled. With a calculated band mass of 0.71 free-electron masses, a hydrogen-like model would bind the hole at a charge of −1 by roughly 0.36 eV, though it doesn't hold for so tight an orbit.", "At a charge of −2, but for the move of the conduction-band bottom to HSE06's, electrons are bound hardly more deeply than in the perfect crystal, if at all, and may lie on the host. So that charge isn't counted. Whether a charge more negative than 0 is stable isn't known, since that turns on an energy that this method can't give.", "These numbers aren't settled, and are only for information. With the Fermi level at the valence-band top, the formation energy came out at 6.78 eV at a charge of −2. Counted from the valence-band top, the runs put the level (0/−2) at 3.39 eV.", "An electron that might trap itself beside it wasn't sought. This Mg has its usual valence at a charge of 0, so at −2 the last electrons may be trapped on the host's atoms beside it. Places off the site weren't searched at a charge of 0, and so small an ion may lie lower at one. Only the nearest neighbours are listed, so longer bonds may be left out. HSE06 often makes so wide a gap too narrow, by a few tenths of an eV or, in the widest, by over 2 eV, so levels may lie further from one edge or both than is given, and one just inside the true gap may be missed. The edges' error also passes into the formation energies of charged states, and of those with a shallow or localised carrier."]}, "run_times": {"this_property": ["Our DFT code, r²SCAN single point (4 atoms, 196 k-points): 4 s on 4 vCPUs (AMD EPYC).", "Our DFT code, HSE06 single point with band energies (4 atoms, 196 k-points, bands at 2 k-points): 13 s on 16 vCPUs (AMD EPYC).", "Our DFT code, r²SCAN single point with band energies (4 atoms, 320 k-points, bands at 4 k-points): 4 s on 4 vCPUs (AMD EPYC).", "Our DFT code, r²SCAN DFPT Γ-point phonons, permittivity and Born charges with their ground state (4 atoms, 320 k-points, further k-points of its own for the field's response): 14 s on 4 vCPUs (AMD EPYC).", "pydefect, finite-size charge corrections, 12 runs: 2 to 4 s each on 4 vCPUs, summing to 32 s.", "Its runs, timed or not, include those on the perfect crystal, and any on an element, but not those behind its hull of competing phases."]}}